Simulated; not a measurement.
{"formula": "CsYbGaTe3", "space_group": "Cmcm", "property": "plasma frequency and Fermi velocity", "method": {"name": "r²SCAN+rVV10", "program": "The DFT code and BoltzTraP2 26.3.1", "known_error": "In our tests on 28 metals, its plasma frequencies missed the measured ones by 13% in the median and were mostly too high, most of all in the magnets Fe and FeSn, at 1.7 and 2.6 times the measured."}, "notes": ["BoltzTraP2 interpolated the bands from 599 irreducible k-points. The sums over the Fermi surface are at 300 K, without spin–orbit coupling. The plasma frequency is Drude's, unscreened. All electrons are taken to have one mean free path λ, which isn't calculated. Correlations that make electrons heavier are left out.", "r²SCAN+rVV10 puts ytterbium's filled 4f states too high, so the real crystal may be a semiconductor, with no Fermi surface.", "These are the figures of the magnetic order that is given, and can change much with that order.", "The remaining notes are on the crystal's structure and ground state.", "r²SCAN binds trivalent Yb too weakly, by about 0.6 eV for each Yb atom beyond its usual error, and divalent YbCl₂ by 0.4, in our tests against measurement.", "r²SCAN+rVV10 can give a metal moments that are too large, or that the real one lacks, and can choose the wrong order."], "caution": "The crystal's structure or ground state is in some doubt; see the notes after the results.", "structure": {"cell": {"a": 4.489, "b": 16.686, "c": 11.778}, "sites": [["Cs", "4c", 0, 0.2568, 0.25], ["Yb", "4a", 0, 0, 0], ["Ga", "4c", 0, 0.5401, 0.25], ["Te", "4c", 0, 0.9441, 0.25], ["Te", "8f", 0, 0.376, 0.5622]], "relaxed_in": "r²SCAN+rVV10", "starting_structure": "a calculated one from the Open Quantum Materials Database"}, "values": {"plasma_frequency_eV": 1.39, "rms_fermi_velocity_1e5_m_per_s": 1.8, "resistivity_times_mean_free_path_1e-16_ohm_m2": 85.7, "lowest_plasma_frequency_eV": 0.33, "highest_plasma_frequency_eV": 2.2, "resistivity_times_mean_free_path_along_best_axis_1e-16_ohm_m2": 36.6, "resistivity_times_mean_free_path_along_worst_axis_1e-16_ohm_m2": 731, "spin_polarisation_of_current_percent": 31}, "ground_state": {"method": "r²SCAN+rVV10", "program": "dft", "energy_above_hull_meV_per_atom": 28, "magnetic_order": "ferromagnetic", "kind_of_order_is_decided_in_this_method": false}, "notes_on_the_results": {"notes": ["The plasma frequency is 2.20 eV along a, 0.93 along c and 0.33 along b, with a root mean square of 1.39.", "The resistivity times λ is 36.6 × 10⁻¹⁶ Ω m² along a, 157 along c and 731 along b, with a harmonic mean of 85.7.", "The mean plasma frequency is 1.13 eV for the majority spin and 0.82 eV for the minority spin, which add in squares. In these sums the two spins have 0.06 and 0.79 states per eV and atom, with root-mean-square velocities of 5.58 and 1.10 × 10⁵ m/s. With one relaxation time, the current's spin polarisation is 31%, in favour of the majority spin.", "The remaining notes are on the crystal's structure and ground state.", "The magnetic order is undecided, since the lowest states are too close to rank with confidence.", "r²SCAN puts ytterbium's filled 4f states too high, which often closes a gap, and then makes its magnetic order unreliable. In that functional the crystal's electrons nearly fill whole bands, so the real one may well be a semiconductor.", "Spin–orbit coupling takes the ground state's density of states at the Fermi level from 0.70 to 1.44 per eV per atom. So large a change may come from a sharp peak, and is then unreliable.", "Its moment on Yb probably comes from its 4f states lying too high, since divalent Yb has none."]}, "run_times": {"this_property": ["r²SCAN+rVV10 single point with band energies, 7 runs (12 atoms, 320 k-points, spin-polarised): from 49 s (bands at 48 k-points) to 2.6 min (bands at 320 k-points) on 16 vCPUs (Intel Xeon), summing to 13 min.", "BoltzTraP2, band interpolation and Boltzmann transport, 4 runs (12 atoms, 21 bands): from 6 s (96 irreducible k-points) to 11 s (264 irreducible k-points) on 4 vCPUs, summing to 34 s.", "Together these used 3.5 vCPU-hours."]}}